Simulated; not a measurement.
{"formula": "Pd5Bi2", "space_group": "C2/m", "property": "Bader charges", "method": {"name": "r²SCAN, with Bader's analysis of the density", "program": "our DFT code", "known_error": "In our tests on over 100 crystals, our DFT code's and VASP's mean charges of an element differed by 0.01 e in the median, and by about 0.3 e at most, in perchlorates, where our DFT code's match a calculation with all the electrons."}, "notes": ["A Bader charge is not an oxidation state: in a salt it's usually smaller, and in an alloy it also counts how the atoms share the space.", "Our own script averages the atoms' charges, and gives any maximum of the density on a bond between two like atoms of a non-metal or metalloid to those atoms.", "Electrons between the atoms, as in an electride, count as an atom's unless the density has a maximum there.", "The values leave out spin–orbit coupling."], "caution": "The crystal's structure or ground state is in some doubt; see the notes after the results.", "values": {"mean_charges_e": {"Pd": -0.23, "Bi": 0.58}, "mean_basin_volumes_Å3": {"Pd": 17.1, "Bi": 20.5}}, "structure": {"cell": {"a": 14.292, "b": 5.863, "c": 6.785, "beta": 117.19}, "sites": [["Pd", "4g", 0, 0.249, 0], ["Pd", "4i", 0.132, 0, 0.8562], ["Pd", "4i", 0.4041, 0, 0.5883], ["Pd", "8j", 0.2268, 0.2517, 0.2639], ["Bi", "4i", 0.1006, 0, 0.4038], ["Bi", "4i", 0.3704, 0, 0.1445]], "relaxed_in": "r²SCAN", "starting_structure": "a calculated one from the Materials Project"}, "ground_state": {"method": "r²SCAN", "program": "our DFT code", "energy_above_hull_meV_per_atom": 0, "magnetic_order": "none"}, "notes_on_the_results": {"notes": ["The remaining notes are on the crystal's structure and ground state.", "Learned potentials relaxed some other structures of this formula and put them higher, and DFT didn't calculate them, so one may still be lower."]}, "run_times": {"this_property": ["Our DFT code, r²SCAN single point with Bader charges (14 atoms, 360 k-points): 24 s on 16 vCPUs (AMD EPYC)."]}}